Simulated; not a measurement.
{"formula": "La7PN5", "space_group": "Cmcm", "property": "relaxed structure and formation energy", "method": {"name": "r²SCAN", "program": "dft", "known_error": "On compounds other than oxides and halides in our tests, it missed measured formation enthalpies by 0.06 eV per atom and volumes by 1.6% on average. Its competing phases and elements may have used any of our builds. Put on one zero, their energies agreed within 0.13 meV per atom in nine of ten, but about one magnetic run in fifty ended in another state."}, "notes": ["A learned potential took the relaxation's first steps, and DFT finished it. No distortion of lower symmetry was looked for, except any that an order of spins or orbitals brings, so the crystal may be unstable against one.", "The hull is built from a list of measured and predicted phases of these elements, in the same method. Most of those were relaxed by a learned potential and then loosely by DFT, which in a few left the potential's cell as it was.", "The states at the Fermi level are averaged over about 0.1 eV.", "A label such as La1 counts that element's sites, in the structure's order.", "The formation energy is relative to double hcp La, black P (measured enthalpies usually start from red P or else from white P, which lies higher) and N₂ molecules.", "Our list of phases has no other structure of this formula, so none was compared."], "values": {"formation_energy_eV_per_atom": -1.466, "energy_above_hull_meV_per_atom": 6, "cohesive_energy_eV_per_atom": 5.68, "band_gap_eV": 0.0, "states_at_fermi_level_per_eV_per_atom": 0.3, "unenhanced_sommerfeld_coefficient_mJ_per_K2_per_mol_of_atoms": 0.71, "density_g_per_cm3": 6.63, "volume_Å3_per_atom": 20.67, "magnetic_order": "none", "dimensions_of_bonding": 3, "is_polar": false, "nearest_neighbours_Å": {"La–N": 2.37, "La–P": 2.95}, "neighbours": {"La1": "2 N at 2.56 Å (140° apart), 2 P at 2.95 Å and 10 La (4 at 3.66, 2 at 3.84 and 4 at 3.90 Å)", "La2": "5 N (1 at 2.53, 2 at 2.69 and 2 at 2.72 Å), 1 P at 3.58 Å and 12 La at 3.61 to 3.90 Å [LaN₅P octahedron, uneven bonds]", "La3": "3 N (1 at 2.37 and 2 at 2.57 Å), 2 P at 3.09 Å and 10 La at 3.60 to 3.84 Å", "La4": "6 N (1 at 2.60, 3 at 2.68 and 2 at 2.75 Å) and 12 La at 3.60 to 3.84 Å [LaN₆ octahedron, angles 86 to 92°]", "P": "8 La (2 at 2.95, 4 at 3.09 and 2 at 3.58 Å)", "N1, N2 and N3": "6 La at 2.37 to 2.75 Å"}, "lowest_mixture_of_other_formulas": [{"formula": "La6N5", "space_group": "C2/m", "share_of_atoms": 0.846, "formation_energy_eV_per_atom": -1.408, "structure_is_from": "Alexandria"}, {"formula": "LaP", "space_group": "Fm-3m", "share_of_atoms": 0.154, "formation_energy_eV_per_atom": -1.823, "structure_is_from": "the Materials Project"}], "energy_above_that_mixture_meV_per_atom": 6}, "structure": {"cell": {"a": 3.844, "b": 12.487, "c": 22.391}, "sites": [["La", "4c", 0, 0.4838, 0.25], ["La", "8f", 0, 0.0832, 0.6029], ["La", "8f", 0, 0.1829, 0.1659], ["La", "8f", 0, 0.3627, 0.5323], ["P", "4c", 0, 0.805, 0.25], ["N", "4a", 0, 0, 0], ["N", "8f", 0, 0.2759, 0.0735], ["N", "8f", 0, 0.4467, 0.6426]], "relaxed_in": "r²SCAN", "before_relaxation": {"source": "a calculated one from the Alexandria database", "space_group": "Cmcm", "cell": {"a": 3.838, "b": 12.488, "c": 22.421}, "sites": [["La", "4c", 0, 0.483, 0.25], ["La", "8f", 0, 0.0837, 0.6028], ["La", "8f", 0, 0.183, 0.1658], ["La", "8f", 0, 0.363, 0.5321], ["P", "4c", 0, 0.805, 0.25], ["N", "4a", 0, 0, 0], ["N", "8f", 0, 0.2767, 0.0736], ["N", "8f", 0, 0.4463, 0.6436]]}}, "notes_on_the_results": {"notes": ["Through its 0 to 2 P and 2 to 6 N, each La shares edges with 6 to 12 La, and corners with 6 to 12 La (La–N/P–La 81 to 180°).", "The relaxed crystal is itself among the listed phases, one from Alexandria.", "No lower state came from starting with parallel spins."]}, "run_times": {"relaxation_and_ground_state": ["The learned potential PET-MAD, first guess at the structure, which DFT may not use (26 atoms): 22 s on 4 vCPUs (AMD EPYC).", "r²SCAN single point (26 atoms, 20 k-points, spin-polarised): 46 s on 4 vCPUs (AMD EPYC).", "r²SCAN single point, 4 runs (26 atoms): from 17 s (80 k-points, light settings) to 39 s (216 k-points) on 16 vCPUs (AMD EPYC), summing to 1.9 min.", "r²SCAN relaxation (26 atoms, 80 k-points, 5 steps): 25 s on 16 vCPUs (AMD EPYC).", "r²SCAN single point with band energies (26 atoms, 80 k-points, bands at 90 k-points): 41 s on 16 vCPUs (AMD EPYC).", "Together these used 53 vCPU-minutes."]}}